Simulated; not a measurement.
{"material": "amorphous Mg₀.₇La₀.₃O₁.₁₅ on 4H-SiC", "family": "amorphous insulators on GaN and silicon carbide", "design": {"channel": "4H-SiC", "host": "Mg", "guest": "La", "share": 0.3, "nitrogen": 0}, "what": "one periodic stack of amorphous Mg₀.₇La₀.₃O₁.₁₅ and 4H-SiC(0001), with two interfaces", "formula": "La14Mg33C120H24O66Si120", "method": "Quenched from the melt with the learned potential PET-MAD, and partly relaxed in r²SCAN with the channel's inner planes held. The barriers use this stack's line-up, HSE06 edges for the channel, and dielectric-dependent PBE0 edges for the vibrating glass. The channel is two mirrored halves, whose backs are capped with hydrogen and face each other across a gap.", "check_against_measurements": {"summary": "Barriers for holes were compared with 18 photoemission values from three groups, mostly of simple oxides on GaN. A change of insulator within one group's values was 0.63 eV off, against 1.03 eV for predicting no change, but among the metal oxides alone it was hardly better than predicting no change. Barriers for electrons failed the same check (1.6 eV off, no better than no change), and oxynitrides, the interface's own dipole and the other properties are unchecked.", "properties": {"barrier for holes": {"bar": "missed, with an error in a change of 0.63 eV, where 0.5 was allowed and predicting no change gives 1.03", "least_change_taken_as_resolved": "0.65 eV"}}, "failed": {"barrier for electrons": "an error in a change of 1.63 eV, against a bar of 0.50 and 1.60 for predicting no change"}}, "known_limit": "Against 12 measured cases on GaN and SiC, ten of this method's conduction edges were within about 0.8 eV, as often high as low. MgO's was about 3 eV too low, and that of an oxide of Al and Ti 1.5 eV too high. So a change in the barrier for electrons between insulators was no better than predicting none.", "caveats": ["By our own rule, a cell is partly crystallised if its cations' strongest Bragg peak is over half a perfect crystal's. Glassy ones have 0.15 to 0.4 of it, and some lie between.", "The hybrid's gaps of these glasses can miss those of real films by about 2 eV either way. Silica's is 9.9 eV against a measured 8.9 (Afanas'ev and Stesmans, 2000), and MgO's barriers on GaN are 2.3 eV for holes and 0.1 for electrons, against a measured 1.2 and 2.8 (Supardan and colleagues, 2019)."], "why_null": "On GaN, this method put the conduction edge about 3 eV too low for MgO, and 1.5 eV too high for an oxide of Al and Ti, so it gives no barrier for electrons for insulators like those.", "quench_ps": 14.1, "partly_crystallised": false, "strongest_bragg_peak_of_the_cations": 0.283, "barriers_ev": {"electrons": null, "holes": 2.115}, "r2scan_gap_at_one_k_point_ev": 0.933, "largest_force_left_ev_angstrom": 0.046, "structure_from_learned_potential": {"lattice_angstrom": [[9.228, 5.328, 0.0], [-9.228, 5.328, 0.0], [0.0, 0.0, 46.047]], "sites_fractional": [["Si", 0.0027, 0.5067, 0.5913], ["Si", 0.1703, 0.8441, 0.5973], ["Si", 0.003, 0.0072, 0.596], ["Si", 0.1729, 0.3427, 0.5962], ["Si", 0.3369, 0.6753, 0.5953], ["Si", 0.3416, 0.1782, 0.5957], ["Si", 0.5027, 0.509, 0.5941], ["Si", 0.6722, 0.8407, 0.5943], ["Si", 0.5032, 0.0063, 0.5954], ["Si", 0.6715, 0.3351, 0.5946], ["Si", 0.8339, 0.6708, 0.5979], ["Si", 0.8359, 0.17, 0.595], ["C", 0.1705, 0.6763, 0.5819], ["C", 0.3368, 0.0075, 0.582], ["C", 0.1715, 0.1741, 0.5822], ["C", 0.3357, 0.5075, 0.581], ["C", 0.5032, 0.8393, 0.5812], ["C", 0.5063, 0.3418, 0.5813], ["C", 0.6705, 0.6726, 0.5813], ["C", 0.838, 0.0062, 0.5809], ["C", 0.6703, 0.1697, 0.5808], ["C", 0.8348, 0.5054, 0.5815], ["C", 0.0014, 0.8376, 0.5828], ["C", 0.0033, 0.3373, 0.5815], ["Si", 0.1671, 0.6685, 0.5405], ["Si", 0.3335, 0.0012, 0.541], ["Si", 0.1674, 0.1678, 0.541], ["Si", 0.3337, 0.5011, 0.5404], ["Si", 0.5004, 0.8342, 0.5405], ["Si", 0.5008, 0.3344, 0.5405], ["Si", 0.6676, 0.6677, 0.5406], ["Si", 0.8342, 0.0009, 0.5404], ["Si", 0.667, 0.1666, 0.5403], ["Si", 0.8335, 0.5012, 0.5404], ["Si", 1.0, 0.8339, 0.5415], ["Si", 0.0005, 0.3337, 0.5404], ["C", 0.1667, 0.5, 0.5269], ["C", 0.3333, 0.8333, 0.5269], ["C", 0.1667, 1.0, 0.5269], ["C", 0.3333, 0.3333, 0.5269], ["C", 0.5, 0.6667, 0.5269], ["C", 0.5, 0.1667, 0.5269], ["C", 0.6667, 0.5, 0.5269], ["C", 0.8333, 0.8333, 0.5269], ["C", 0.6667, 1.0, 0.5269], ["C", 0.8333, 0.3333, 0.5269], ["C", 0.0, 0.6667, 0.5269], ["C", 0.0, 0.1667, 0.5269], ["Si", 0.1667, 0.5, 0.4858], ["Si", 0.3333, 0.8333, 0.4858], ["Si", 0.1667, 1.0, 0.4858], ["Si", 0.3333, 0.3333, 0.4858], ["Si", 0.5, 0.6667, 0.4858], ["Si", 0.5, 0.1667, 0.4858], ["Si", 0.6667, 0.5, 0.4858], ["Si", 0.8333, 0.8333, 0.4858], ["Si", 0.6667, 1.0, 0.4858], ["Si", 0.8333, 0.3333, 0.4858], ["Si", 0.0, 0.6667, 0.4858], ["Si", 0.0, 0.1667, 0.4858], ["C", 0.1667, 0.6667, 0.4721], ["C", 0.3333, 0.0, 0.4721], ["C", 0.1667, 0.1667, 0.4721], ["C", 0.3333, 0.5, 0.4721], ["C", 0.5, 0.8333, 0.4721], ["C", 0.5, 0.3333, 0.4721], ["C", 0.6667, 0.6667, 0.4721], ["C", 0.8333, 0.0, 0.4721], ["C", 0.6667, 0.1667, 0.4721], ["C", 0.8333, 0.5, 0.4721], ["C", 0.0, 0.8333, 0.4721], ["C", 0.0, 0.3333, 0.4721], ["Si", 0.1667, 0.6667, 0.4311], ["Si", 0.3333, 0.0, 0.4311], ["Si", 0.1667, 0.1667, 0.4311], ["Si", 0.3333, 0.5, 0.4311], ["Si", 0.5, 0.8333, 0.4311], ["Si", 0.5, 0.3333, 0.4311], ["Si", 0.6667, 0.6667, 0.4311], ["Si", 0.8333, 0.0, 0.4311], ["Si", 0.6667, 0.1667, 0.4311], ["Si", 0.8333, 0.5, 0.4311], ["Si", 0.0, 0.8333, 0.4311], ["Si", 0.0, 0.3333, 0.4311], ["C", 1.0, 0.5, 0.4175], ["C", 0.1667, 0.8333, 0.4175], ["C", 0.0, 0.0, 0.4175], ["C", 0.1667, 0.3333, 0.4175], ["C", 0.3333, 0.6667, 0.4175], ["C", 0.3333, 0.1667, 0.4175], ["C", 0.5, 0.5, 0.4175], ["C", 0.6667, 0.8333, 0.4175], ["C", 0.5, 1.0, 0.4175], ["C", 0.6667, 0.3333, 0.4175], ["C", 0.8333, 0.6667, 0.4175], ["C", 0.8333, 0.1667, 0.4175], ["Si", 1.0, 0.5, 0.3764], ["Si", 0.1667, 0.8333, 0.3764], ["Si", 0.0, 0.0, 0.3764], ["Si", 0.1667, 0.3333, 0.3764], ["Si", 0.3333, 0.6667, 0.3764], ["Si", 0.3333, 0.1667, 0.3764], ["Si", 0.5, 0.5, 0.3764], ["Si", 0.6667, 0.8333, 0.3764], ["Si", 0.5, 1.0, 0.3764], ["Si", 0.6667, 0.3333, 0.3764], ["Si", 0.8333, 0.6667, 0.3764], ["Si", 0.8333, 0.1667, 0.3764], ["C", 0.1667, 0.6667, 0.3627], ["C", 0.3333, 0.0, 0.3627], ["C", 0.1667, 0.1667, 0.3627], ["C", 0.3333, 0.5, 0.3627], ["C", 0.5, 0.8333, 0.3627], ["C", 0.5, 0.3333, 0.3627], ["C", 0.6667, 0.6667, 0.3627], ["C", 0.8333, 0.0, 0.3627], ["C", 0.6667, 0.1667, 0.3627], ["C", 0.8333, 0.5, 0.3627], ["C", 0.0, 0.8333, 0.3627], ["C", 0.0, 0.3333, 0.3627], ["H", 0.1667, 0.6667, 0.3395], ["H", 0.3333, 0.0, 0.3395], ["H", 0.1667, 0.1667, 0.3395], ["H", 0.3333, 0.5, 0.3395], ["H", 0.5, 0.8333, 0.3395], ["H", 0.5, 0.3333, 0.3395], ["H", 0.6667, 0.6667, 0.3395], ["H", 0.8333, 0.0, 0.3395], ["H", 0.6667, 0.1667, 0.3395], ["H", 0.8333, 0.5, 0.3395], ["H", 0.0, 0.8333, 0.3395], ["H", 0.0, 0.3333, 0.3395], ["Si", 0.9967, 0.4986, 1.0], ["Si", 0.1643, 0.8345, 0.9999], ["Si", 0.9993, 0.9969, 0.9987], ["Si", 0.1653, 0.3324, 0.9994], ["Si", 0.3359, 0.6626, 0.0003], ["Si", 0.3332, 0.1691, 0.9991], ["Si", 0.5007, 0.4979, 0.9988], ["Si", 0.6656, 0.8315, 0.9993], ["Si", 0.4979, 0.9979, 0.9996], ["Si", 0.6633, 0.3318, 0.0001], ["Si", 0.8316, 0.6649, 0.0], ["Si", 0.8327, 0.1667, 0.0002], ["C", 0.1667, 0.6663, 0.0124], ["C", 0.3319, 0.9996, 0.013], ["C", 0.1642, 0.165, 0.0128], ["C", 0.3327, 0.497, 0.0137], ["C", 0.4992, 0.8319, 0.0133], ["C", 0.4991, 0.3322, 0.0138], ["C", 0.6662, 0.6664, 0.0133], ["C", 0.8335, 0.9997, 0.0129], ["C", 0.665, 0.1645, 0.0133], ["C", 0.8318, 0.4983, 0.0137], ["C", 0.999, 0.8324, 0.0136], ["C", 0.9985, 0.3334, 0.0133], ["Si", 0.1667, 0.6666, 0.0543], ["Si", 0.3331, 0.0001, 0.0543], ["Si", 0.1663, 0.1664, 0.0541], ["Si", 0.3334, 0.4993, 0.0545], ["Si", 0.5, 0.833, 0.0545], ["Si", 0.4997, 0.3333, 0.0545], ["Si", 0.6664, 0.6666, 0.0543], ["Si", 0.8336, 0.9999, 0.0543], ["Si", 0.6662, 0.1662, 0.0545], ["Si", 0.8329, 0.4996, 0.0547], ["Si", 0.9999, 0.8336, 0.0546], ["Si", 0.9998, 0.3334, 0.0546], ["C", 0.1667, 0.5, 0.0682], ["C", 0.3333, 0.8333, 0.0682], ["C", 0.1667, 1.0, 0.0682], ["C", 0.3333, 0.3333, 0.0682], ["C", 0.5, 0.6667, 0.0682], ["C", 0.5, 0.1667, 0.0682], ["C", 0.6667, 0.5, 0.0682], ["C", 0.8333, 0.8333, 0.0682], ["C", 0.6667, 1.0, 0.0682], ["C", 0.8333, 0.3333, 0.0682], ["C", 0.0, 0.6667, 0.0682], ["C", 0.0, 0.1667, 0.0682], ["Si", 0.1667, 0.5, 0.1094], ["Si", 0.3333, 0.8333, 0.1094], ["Si", 0.1667, 1.0, 0.1094], ["Si", 0.3333, 0.3333, 0.1094], ["Si", 0.5, 0.6667, 0.1094], ["Si", 0.5, 0.1667, 0.1094], ["Si", 0.6667, 0.5, 0.1094], ["Si", 0.8333, 0.8333, 0.1094], ["Si", 0.6667, 1.0, 0.1094], ["Si", 0.8333, 0.3333, 0.1094], ["Si", 0.0, 0.6667, 0.1094], ["Si", 0.0, 0.1667, 0.1094], ["C", 0.1667, 0.6667, 0.1231], ["C", 0.3333, 0.0, 0.1231], ["C", 0.1667, 0.1667, 0.1231], ["C", 0.3333, 0.5, 0.1231], ["C", 0.5, 0.8333, 0.1231], ["C", 0.5, 0.3333, 0.1231], ["C", 0.6667, 0.6667, 0.1231], ["C", 0.8333, 0.0, 0.1231], ["C", 0.6667, 0.1667, 0.1231], ["C", 0.8333, 0.5, 0.1231], ["C", 0.0, 0.8333, 0.1231], ["C", 0.0, 0.3333, 0.1231], ["Si", 0.1667, 0.6667, 0.1641], ["Si", 0.3333, 0.0, 0.1641], ["Si", 0.1667, 0.1667, 0.1641], ["Si", 0.3333, 0.5, 0.1641], ["Si", 0.5, 0.8333, 0.1641], ["Si", 0.5, 0.3333, 0.1641], ["Si", 0.6667, 0.6667, 0.1641], ["Si", 0.8333, 0.0, 0.1641], ["Si", 0.6667, 0.1667, 0.1641], ["Si", 0.8333, 0.5, 0.1641], ["Si", 0.0, 0.8333, 0.1641], ["Si", 0.0, 0.3333, 0.1641], ["C", 1.0, 0.5, 0.1776], ["C", 0.1667, 0.8333, 0.1776], ["C", 0.0, 0.0, 0.1776], ["C", 0.1667, 0.3333, 0.1776], ["C", 0.3333, 0.6667, 0.1776], ["C", 0.3333, 0.1667, 0.1776], ["C", 0.5, 0.5, 0.1776], ["C", 0.6667, 0.8333, 0.1776], ["C", 0.5, 1.0, 0.1776], ["C", 0.6667, 0.3333, 0.1776], ["C", 0.8333, 0.6667, 0.1776], ["C", 0.8333, 0.1667, 0.1776], ["Si", 1.0, 0.5, 0.2187], ["Si", 0.1667, 0.8333, 0.2187], ["Si", 0.0, 0.0, 0.2187], ["Si", 0.1667, 0.3333, 0.2187], ["Si", 0.3333, 0.6667, 0.2187], ["Si", 0.3333, 0.1667, 0.2187], ["Si", 0.5, 0.5, 0.2187], ["Si", 0.6667, 0.8333, 0.2187], ["Si", 0.5, 1.0, 0.2187], ["Si", 0.6667, 0.3333, 0.2187], ["Si", 0.8333, 0.6667, 0.2187], ["Si", 0.8333, 0.1667, 0.2187], ["C", 0.1667, 0.6667, 0.2324], ["C", 0.3333, 0.0, 0.2324], ["C", 0.1667, 0.1667, 0.2324], ["C", 0.3333, 0.5, 0.2324], ["C", 0.5, 0.8333, 0.2324], ["C", 0.5, 0.3333, 0.2324], ["C", 0.6667, 0.6667, 0.2324], ["C", 0.8333, 0.0, 0.2324], ["C", 0.6667, 0.1667, 0.2324], ["C", 0.8333, 0.5, 0.2324], ["C", 0.0, 0.8333, 0.2324], ["C", 0.0, 0.3333, 0.2324], ["H", 0.1667, 0.6667, 0.2557], ["H", 0.3333, 0.0, 0.2557], ["H", 0.1667, 0.1667, 0.2557], ["H", 0.3333, 0.5, 0.2557], ["H", 0.5, 0.8333, 0.2557], ["H", 0.5, 0.3333, 0.2557], ["H", 0.6667, 0.6667, 0.2557], ["H", 0.8333, 0.0, 0.2557], ["H", 0.6667, 0.1667, 0.2557], ["H", 0.8333, 0.5, 0.2557], ["H", 0.0, 0.8333, 0.2557], ["H", 0.0, 0.3333, 0.2557], ["O", 0.239, 0.721, 0.9094], ["O", 0.1961, 0.9729, 0.8232], ["O", 0.8396, 0.1722, 0.6305], ["Mg", 0.667, 0.1776, 0.9431], ["Mg", 0.6562, 0.8317, 0.7057], ["O", 0.5642, 0.2179, 0.738], ["O", 0.5002, 0.001, 0.9637], ["Mg", 0.1824, 0.0428, 0.6498], ["O", 0.1984, 0.9915, 0.6892], ["O", 0.0383, 0.6808, 0.8446], ["O", 0.046, 0.1025, 0.8496], ["O", 0.0607, 0.3538, 0.7435], ["Mg", 0.9845, 0.3779, 0.7819], ["O", 0.6955, 0.9839, 0.8359], ["O", 0.3305, 0.169, 0.964], ["O", 0.5036, 0.7337, 0.7385], ["O", 0.0219, 0.6251, 0.6793], ["O", 0.5614, 0.3807, 0.8105], ["O", 0.6714, 0.3219, 0.6297], ["Mg", 0.0881, 0.2072, 0.77], ["O", 0.9886, 0.9799, 0.9628], ["Mg", 0.9827, 0.6137, 0.804], ["Mg", 0.8114, 0.4913, 0.9423], ["O", 0.5607, 0.688, 0.8028], ["O", 0.1341, 0.5512, 0.8023], ["Mg", 0.8173, 0.6324, 0.7597], ["La", 0.6546, 0.9167, 0.7795], ["O", 0.0851, 0.9289, 0.905], ["O", 0.6802, 0.8476, 0.6295], ["La", 0.9805, 0.8622, 0.8609], ["La", 0.4232, 0.5151, 0.7629], ["Mg", 0.5212, 0.8528, 0.6511], ["Mg", 0.1642, 0.3294, 0.7091], ["O", 0.3686, 0.6844, 0.8487], ["La", 0.3059, 0.0242, 0.9282], ["Mg", 0.9729, 0.8103, 0.9393], ["Mg", 0.1752, 0.669, 0.949], ["O", 0.6666, 0.0033, 0.6809], ["La", 0.7973, 0.18, 0.7198], ["O", 0.1797, 0.366, 0.6311], ["O", 0.1559, 0.83, 0.9632], ["Mg", 0.675, 0.5977, 0.8182], ["Mg", 0.5368, 0.3673, 0.6482], ["O", 0.7882, 0.9659, 0.7366], ["Mg", 0.1913, 0.8146, 0.6735], ["O", 0.7522, 0.9966, 0.9081], ["Mg", 0.6667, 0.6211, 0.8973], ["Mg", 0.3445, 0.5302, 0.6535], ["O", 0.345, 0.3519, 0.7237], ["Mg", 0.0012, 0.3393, 0.9409], ["O", 0.2418, 0.3435, 0.7964], ["O", 0.7041, 0.6916, 0.8572], ["O", 0.8372, 0.6597, 0.9649], ["La", 0.3429, 0.0017, 0.7416], ["Mg", 0.5825, 0.7724, 0.8432], ["O", 0.9974, 0.5021, 0.9631], ["O", 0.3387, 0.6853, 0.6306], ["Mg", 0.065, 0.8996, 0.789], ["La", 0.7146, 0.1436, 0.8771], ["La", 0.0145, 0.5431, 0.8848], ["O", 0.8362, 0.1705, 0.9636], ["O", 0.9024, 0.1686, 0.7885], ["La", 0.0703, 0.6095, 0.73], ["O", 0.8026, 0.311, 0.6828], ["O", 0.5117, 0.0084, 0.6306], ["O", 0.1264, 0.0515, 0.7607], ["O", 0.8625, 0.4668, 0.7729], ["Mg", 0.2528, 0.4956, 0.8246], ["O", 0.3544, 0.196, 0.6312], ["Mg", 0.543, 0.3822, 0.7168], ["O", 0.8154, 0.6557, 0.6325], ["Mg", 0.9042, 0.1355, 0.8294], ["O", 0.5048, 0.6969, 0.6763], ["O", 0.6219, 0.4995, 0.7523], ["O", 0.2112, 0.5042, 0.6878], ["O", 0.1592, 0.3394, 0.964], ["Mg", 0.8366, 0.0026, 0.946], ["La", 0.5064, 0.831, 0.927], ["Mg", 0.8524, 0.0151, 0.6573], ["O", 0.8515, 0.6276, 0.9078], ["O", 0.0068, 0.0182, 0.6312], ["La", 0.9963, 0.9613, 0.7152], ["O", 0.667, 0.3313, 0.9647], ["La", 0.0055, 0.4225, 0.6563], ["O", 0.8324, 0.3361, 0.9154], ["Mg", 0.3713, 0.6777, 0.7059], ["Mg", 0.6748, 0.1624, 0.6536], ["O", 0.9444, 0.3042, 0.8562], ["Mg", 0.3257, 0.5549, 0.8832], ["Mg", 0.0959, 0.2718, 0.8751], ["O", 0.6677, 0.842, 0.9638], ["O", 0.9904, 0.1652, 0.6906], ["O", 0.4847, 0.6095, 0.909], ["Mg", 0.3379, 0.4767, 0.9426], ["O", 0.1432, 0.7821, 0.7725], ["O", 0.2871, 0.8014, 0.7102], ["Mg", 0.6594, 0.6772, 0.6542], ["O", 0.8709, 0.7245, 0.798], ["O", 0.9214, 0.7054, 0.7247], ["La", 0.3188, 0.2313, 0.8287], ["O", 0.6321, 0.4896, 0.6812], ["Mg", 0.8442, 0.6376, 0.6824], ["La", 0.291, 0.8159, 0.8167], ["O", 0.178, 0.8627, 0.6324], ["O", 0.462, 0.9601, 0.7808], ["O", 0.3365, 0.6568, 0.964], ["O", 0.8118, 0.8224, 0.6816], ["O", 0.5273, 0.0719, 0.9084], ["O", 0.4972, 0.4956, 0.9642], ["Mg", 0.6402, 0.347, 0.7737], ["O", 0.4978, 0.5123, 0.6299], ["O", 0.2856, 0.3927, 0.8567], ["O", 0.1497, 0.4157, 0.9074]]}, "structure_after_r2scan": {"lattice_angstrom": [[9.228, 5.328, 0.0], [-9.228, 5.328, 0.0], [0.0, 0.0, 46.047]], "sites_fractional": [["Si", 0.0014, 0.5036, 0.5861], ["Si", 0.1678, 0.8404, 0.5974], ["Si", 0.001, 0.0029, 0.5963], ["Si", 0.1724, 0.3383, 0.5962], ["Si", 0.3363, 0.6706, 0.5955], ["Si", 0.3386, 0.1729, 0.596], ["Si", 0.501, 0.5042, 0.5943], ["Si", 0.67, 0.8362, 0.5945], ["Si", 0.5008, 0.0016, 0.5959], ["Si", 0.6692, 0.3293, 0.5952], ["Si", 0.8318, 0.6678, 0.5978], ["Si", 0.8317, 0.1636, 0.5954], ["C", 0.169, 0.6723, 0.5823], ["C", 0.3348, 0.0033, 0.5823], ["C", 0.1693, 0.1701, 0.5824], ["C", 0.3344, 0.5036, 0.5811], ["C", 0.5013, 0.8356, 0.5815], ["C", 0.5049, 0.3373, 0.5818], ["C", 0.6686, 0.6688, 0.5814], ["C", 0.8362, 0.0023, 0.5812], ["C", 0.668, 0.1656, 0.581], ["C", 0.833, 0.5014, 0.5819], ["C", 0.9995, 0.834, 0.5829], ["C", 0.001, 0.3342, 0.5822], ["Si", 0.1679, 0.6688, 0.5399], ["Si", 0.3333, 0.0009, 0.5412], ["Si", 0.1676, 0.1672, 0.5412], ["Si", 0.3341, 0.5006, 0.5405], ["Si", 0.5005, 0.8336, 0.5407], ["Si", 0.5004, 0.3333, 0.5408], ["Si", 0.6673, 0.6675, 0.5407], ["Si", 0.8335, 0.9999, 0.5406], ["Si", 0.6661, 0.1654, 0.5405], ["Si", 0.8322, 0.5004, 0.5398], ["Si", 0.9996, 0.8338, 0.5415], ["Si", 0.9999, 0.3323, 0.5398], ["C", 0.1667, 0.5, 0.5269], ["C", 0.3333, 0.8333, 0.5269], ["C", 0.1667, 1.0, 0.5269], ["C", 0.3333, 0.3333, 0.5269], ["C", 0.5, 0.6667, 0.5269], ["C", 0.5, 0.1667, 0.5269], ["C", 0.6667, 0.5, 0.5269], ["C", 0.8333, 0.8333, 0.5269], ["C", 0.6667, 1.0, 0.5269], ["C", 0.8333, 0.3333, 0.5269], ["C", 0.0, 0.6667, 0.5269], ["C", 0.0, 0.1667, 0.5269], ["Si", 0.1667, 0.5, 0.4858], ["Si", 0.3333, 0.8333, 0.4858], ["Si", 0.1667, 1.0, 0.4858], ["Si", 0.3333, 0.3333, 0.4858], ["Si", 0.5, 0.6667, 0.4858], ["Si", 0.5, 0.1667, 0.4858], ["Si", 0.6667, 0.5, 0.4858], ["Si", 0.8333, 0.8333, 0.4858], ["Si", 0.6667, 1.0, 0.4858], ["Si", 0.8333, 0.3333, 0.4858], ["Si", 0.0, 0.6667, 0.4858], ["Si", 0.0, 0.1667, 0.4858], ["C", 0.1667, 0.6667, 0.4721], ["C", 0.3333, 0.0, 0.4721], ["C", 0.1667, 0.1667, 0.4721], ["C", 0.3333, 0.5, 0.4721], ["C", 0.5, 0.8333, 0.4721], ["C", 0.5, 0.3333, 0.4721], ["C", 0.6667, 0.6667, 0.4721], ["C", 0.8333, 0.0, 0.4721], ["C", 0.6667, 0.1667, 0.4721], ["C", 0.8333, 0.5, 0.4721], ["C", 0.0, 0.8333, 0.4721], ["C", 0.0, 0.3333, 0.4721], ["Si", 0.1667, 0.6667, 0.4311], ["Si", 0.3333, 0.0, 0.4311], ["Si", 0.1667, 0.1667, 0.4311], ["Si", 0.3333, 0.5, 0.4311], ["Si", 0.5, 0.8333, 0.4311], ["Si", 0.5, 0.3333, 0.4311], ["Si", 0.6667, 0.6667, 0.4311], ["Si", 0.8333, 0.0, 0.4311], ["Si", 0.6667, 0.1667, 0.4311], ["Si", 0.8333, 0.5, 0.4311], ["Si", 0.0, 0.8333, 0.4311], ["Si", 0.0, 0.3333, 0.4311], ["C", 1.0, 0.5, 0.4175], ["C", 0.1667, 0.8333, 0.4175], ["C", 0.0, 0.0, 0.4175], ["C", 0.1667, 0.3333, 0.4175], ["C", 0.3333, 0.6667, 0.4175], ["C", 0.3333, 0.1667, 0.4175], ["C", 0.5, 0.5, 0.4175], ["C", 0.6667, 0.8333, 0.4175], ["C", 0.5, 1.0, 0.4175], ["C", 0.6667, 0.3333, 0.4175], ["C", 0.8333, 0.6667, 0.4175], ["C", 0.8333, 0.1667, 0.4175], ["Si", 1.0, 0.5, 0.3764], ["Si", 0.1667, 0.8333, 0.3764], ["Si", 0.0, 0.0, 0.3764], ["Si", 0.1667, 0.3333, 0.3764], ["Si", 0.3333, 0.6667, 0.3764], ["Si", 0.3333, 0.1667, 0.3764], ["Si", 0.5, 0.5, 0.3764], ["Si", 0.6667, 0.8333, 0.3764], ["Si", 0.5, 1.0, 0.3764], ["Si", 0.6667, 0.3333, 0.3764], ["Si", 0.8333, 0.6667, 0.3764], ["Si", 0.8333, 0.1667, 0.3764], ["C", 0.1667, 0.6667, 0.3627], ["C", 0.3333, 0.0, 0.3627], ["C", 0.1667, 0.1667, 0.3627], ["C", 0.3333, 0.5, 0.3627], ["C", 0.5, 0.8333, 0.3627], ["C", 0.5, 0.3333, 0.3627], ["C", 0.6667, 0.6667, 0.3627], ["C", 0.8333, 0.0, 0.3627], ["C", 0.6667, 0.1667, 0.3627], ["C", 0.8333, 0.5, 0.3627], ["C", 0.0, 0.8333, 0.3627], ["C", 0.0, 0.3333, 0.3627], ["H", 0.1667, 0.6667, 0.3395], ["H", 0.3333, 0.0, 0.3395], ["H", 0.1667, 0.1667, 0.3395], ["H", 0.3333, 0.5, 0.3395], ["H", 0.5, 0.8333, 0.3395], ["H", 0.5, 0.3333, 0.3395], ["H", 0.6667, 0.6667, 0.3395], ["H", 0.8333, 0.0, 0.3395], ["H", 0.6667, 0.1667, 0.3395], ["H", 0.8333, 0.5, 0.3395], ["H", 0.0, 0.8333, 0.3395], ["H", 0.0, 0.3333, 0.3395], ["Si", 0.9944, 0.4957, 0.0001], ["Si", 0.1633, 0.832, 1.0], ["Si", 0.9983, 0.995, 0.9991], ["Si", 0.164, 0.3309, 0.9996], ["Si", 0.3343, 0.6609, 0.0008], ["Si", 0.3321, 0.168, 0.9996], ["Si", 0.5005, 0.4964, 0.9993], ["Si", 0.6635, 0.8289, 0.9999], ["Si", 0.4963, 0.9959, 0.9997], ["Si", 0.6616, 0.3294, 0.0004], ["Si", 0.8303, 0.6629, 0.0003], ["Si", 0.831, 0.1639, 0.0004], ["C", 0.165, 0.6639, 0.0125], ["C", 0.3307, 0.998, 0.0129], ["C", 0.1632, 0.1638, 0.0129], ["C", 0.3319, 0.4956, 0.0139], ["C", 0.4977, 0.8304, 0.0135], ["C", 0.4982, 0.3306, 0.0142], ["C", 0.6655, 0.6648, 0.0136], ["C", 0.8322, 0.9975, 0.0131], ["C", 0.6639, 0.1626, 0.0134], ["C", 0.8303, 0.4963, 0.0139], ["C", 0.9983, 0.8305, 0.0137], ["C", 0.997, 0.3311, 0.0134], ["Si", 0.1662, 0.6661, 0.0543], ["Si", 0.3328, 0.9997, 0.0543], ["Si", 0.166, 0.1661, 0.0542], ["Si", 0.3333, 0.4989, 0.0545], ["Si", 0.4997, 0.8327, 0.0546], ["Si", 0.4996, 0.3329, 0.0546], ["Si", 0.6663, 0.6662, 0.0544], ["Si", 0.8334, 0.9995, 0.0543], ["Si", 0.666, 0.1658, 0.0545], ["Si", 0.8326, 0.4992, 0.0547], ["Si", 0.9998, 0.8332, 0.0546], ["Si", 0.9994, 0.3329, 0.0545], ["C", 0.1667, 0.5, 0.0682], ["C", 0.3333, 0.8333, 0.0682], ["C", 0.1667, 1.0, 0.0682], ["C", 0.3333, 0.3333, 0.0682], ["C", 0.5, 0.6667, 0.0682], ["C", 0.5, 0.1667, 0.0682], ["C", 0.6667, 0.5, 0.0682], ["C", 0.8333, 0.8333, 0.0682], ["C", 0.6667, 1.0, 0.0682], ["C", 0.8333, 0.3333, 0.0682], ["C", 0.0, 0.6667, 0.0682], ["C", 0.0, 0.1667, 0.0682], ["Si", 0.1667, 0.5, 0.1094], ["Si", 0.3333, 0.8333, 0.1094], ["Si", 0.1667, 1.0, 0.1094], ["Si", 0.3333, 0.3333, 0.1094], ["Si", 0.5, 0.6667, 0.1094], ["Si", 0.5, 0.1667, 0.1094], ["Si", 0.6667, 0.5, 0.1094], ["Si", 0.8333, 0.8333, 0.1094], ["Si", 0.6667, 1.0, 0.1094], ["Si", 0.8333, 0.3333, 0.1094], ["Si", 0.0, 0.6667, 0.1094], ["Si", 0.0, 0.1667, 0.1094], ["C", 0.1667, 0.6667, 0.1231], ["C", 0.3333, 0.0, 0.1231], ["C", 0.1667, 0.1667, 0.1231], ["C", 0.3333, 0.5, 0.1231], ["C", 0.5, 0.8333, 0.1231], ["C", 0.5, 0.3333, 0.1231], ["C", 0.6667, 0.6667, 0.1231], ["C", 0.8333, 0.0, 0.1231], ["C", 0.6667, 0.1667, 0.1231], ["C", 0.8333, 0.5, 0.1231], ["C", 0.0, 0.8333, 0.1231], ["C", 0.0, 0.3333, 0.1231], ["Si", 0.1667, 0.6667, 0.1641], ["Si", 0.3333, 0.0, 0.1641], ["Si", 0.1667, 0.1667, 0.1641], ["Si", 0.3333, 0.5, 0.1641], ["Si", 0.5, 0.8333, 0.1641], ["Si", 0.5, 0.3333, 0.1641], ["Si", 0.6667, 0.6667, 0.1641], ["Si", 0.8333, 0.0, 0.1641], ["Si", 0.6667, 0.1667, 0.1641], ["Si", 0.8333, 0.5, 0.1641], ["Si", 0.0, 0.8333, 0.1641], ["Si", 0.0, 0.3333, 0.1641], ["C", 1.0, 0.5, 0.1776], ["C", 0.1667, 0.8333, 0.1776], ["C", 0.0, 0.0, 0.1776], ["C", 0.1667, 0.3333, 0.1776], ["C", 0.3333, 0.6667, 0.1776], ["C", 0.3333, 0.1667, 0.1776], ["C", 0.5, 0.5, 0.1776], ["C", 0.6667, 0.8333, 0.1776], ["C", 0.5, 1.0, 0.1776], ["C", 0.6667, 0.3333, 0.1776], ["C", 0.8333, 0.6667, 0.1776], ["C", 0.8333, 0.1667, 0.1776], ["Si", 1.0, 0.5, 0.2187], ["Si", 0.1667, 0.8333, 0.2187], ["Si", 0.0, 0.0, 0.2187], ["Si", 0.1667, 0.3333, 0.2187], ["Si", 0.3333, 0.6667, 0.2187], ["Si", 0.3333, 0.1667, 0.2187], ["Si", 0.5, 0.5, 0.2187], ["Si", 0.6667, 0.8333, 0.2187], ["Si", 0.5, 1.0, 0.2187], ["Si", 0.6667, 0.3333, 0.2187], ["Si", 0.8333, 0.6667, 0.2187], ["Si", 0.8333, 0.1667, 0.2187], ["C", 0.1667, 0.6667, 0.2324], ["C", 0.3333, 0.0, 0.2324], ["C", 0.1667, 0.1667, 0.2324], ["C", 0.3333, 0.5, 0.2324], ["C", 0.5, 0.8333, 0.2324], ["C", 0.5, 0.3333, 0.2324], ["C", 0.6667, 0.6667, 0.2324], ["C", 0.8333, 0.0, 0.2324], ["C", 0.6667, 0.1667, 0.2324], ["C", 0.8333, 0.5, 0.2324], ["C", 0.0, 0.8333, 0.2324], ["C", 0.0, 0.3333, 0.2324], ["H", 0.1667, 0.6667, 0.2557], ["H", 0.3333, 0.0, 0.2557], ["H", 0.1667, 0.1667, 0.2557], ["H", 0.3333, 0.5, 0.2557], ["H", 0.5, 0.8333, 0.2557], ["H", 0.5, 0.3333, 0.2557], ["H", 0.6667, 0.6667, 0.2557], ["H", 0.8333, 0.0, 0.2557], ["H", 0.6667, 0.1667, 0.2557], ["H", 0.8333, 0.5, 0.2557], ["H", 0.0, 0.8333, 0.2557], ["H", 0.0, 0.3333, 0.2557], ["O", 0.2306, 0.6882, 0.9088], ["O", 0.1832, 0.9538, 0.8239], ["O", 0.836, 0.1645, 0.631], ["Mg", 0.6622, 0.1724, 0.9431], ["Mg", 0.6472, 0.8118, 0.706], ["O", 0.5569, 0.1903, 0.7385], ["O", 0.4964, 0.9963, 0.9637], ["Mg", 0.178, 0.0318, 0.6502], ["O", 0.1887, 0.9727, 0.6894], ["O", 0.0199, 0.66, 0.8442], ["O", 0.0345, 0.0861, 0.8493], ["O", 0.0582, 0.3379, 0.7436], ["Mg", 0.9867, 0.3609, 0.7833], ["O", 0.6858, 0.9581, 0.8351], ["O", 0.3301, 0.1698, 0.9644], ["O", 0.4917, 0.7079, 0.7387], ["O", 0.0135, 0.6088, 0.6782], ["O", 0.5473, 0.3545, 0.8108], ["O", 0.6732, 0.3177, 0.6304], ["Mg", 0.0768, 0.1837, 0.7694], ["O", 0.9873, 0.9775, 0.9632], ["Mg", 0.9727, 0.5927, 0.8036], ["Mg", 0.806, 0.4863, 0.9427], ["O", 0.5191, 0.6438, 0.8051], ["O", 0.1341, 0.5353, 0.8039], ["Mg", 0.8046, 0.608, 0.7596], ["La", 0.6371, 0.8843, 0.7802], ["O", 0.0825, 0.9183, 0.9053], ["O", 0.6761, 0.8398, 0.6299], ["La", 0.9686, 0.8439, 0.8618], ["La", 0.4089, 0.4839, 0.7612], ["Mg", 0.5166, 0.8436, 0.6514], ["Mg", 0.1558, 0.3069, 0.7083], ["O", 0.3626, 0.6789, 0.8507], ["La", 0.303, 0.0245, 0.9294], ["Mg", 0.9713, 0.8069, 0.94], ["Mg", 0.1696, 0.66, 0.9487], ["O", 0.6599, 0.9893, 0.6815], ["La", 0.7894, 0.1585, 0.7215], ["O", 0.1748, 0.3586, 0.6311], ["O", 0.1559, 0.8254, 0.9632], ["Mg", 0.6562, 0.5711, 0.8188], ["Mg", 0.5307, 0.3563, 0.6479], ["O", 0.7765, 0.9409, 0.7376], ["Mg", 0.1827, 0.7983, 0.6734], ["O", 0.7435, 0.9749, 0.9084], ["Mg", 0.6557, 0.6083, 0.8978], ["Mg", 0.3389, 0.5194, 0.6531], ["O", 0.3319, 0.3177, 0.7229], ["Mg", 0.9956, 0.3304, 0.941], ["O", 0.2296, 0.3232, 0.7957], ["O", 0.6934, 0.6719, 0.8575], ["O", 0.8365, 0.6566, 0.9653], ["La", 0.3311, 0.9787, 0.7428], ["Mg", 0.5702, 0.7507, 0.8447], ["O", 0.9921, 0.4955, 0.9632], ["O", 0.3344, 0.6774, 0.6308], ["Mg", 0.0491, 0.8762, 0.7897], ["La", 0.7083, 0.12, 0.8774], ["La", 0.9964, 0.5188, 0.8842], ["O", 0.8323, 0.1642, 0.9637], ["O", 0.8918, 0.1476, 0.7875], ["La", 0.0568, 0.5846, 0.73], ["O", 0.8038, 0.2988, 0.6847], ["O", 0.5097, 0.0021, 0.6312], ["O", 0.1152, 0.0274, 0.7611], ["O", 0.8554, 0.4429, 0.7732], ["Mg", 0.2811, 0.5002, 0.8232], ["O", 0.3491, 0.1871, 0.6316], ["Mg", 0.5338, 0.3537, 0.7166], ["O", 0.8107, 0.6467, 0.6324], ["Mg", 0.8907, 0.1146, 0.8283], ["O", 0.4967, 0.6834, 0.6763], ["O", 0.6102, 0.4704, 0.7524], ["O", 0.2014, 0.4844, 0.6879], ["O", 0.158, 0.3389, 0.9642], ["Mg", 0.8322, 0.9949, 0.9464], ["La", 0.4997, 0.8204, 0.9277], ["Mg", 0.847, 0.0018, 0.6577], ["O", 0.8421, 0.6163, 0.9076], ["O", 0.0036, 0.0102, 0.6315], ["La", 0.9865, 0.938, 0.7154], ["O", 0.6643, 0.326, 0.9651], ["La", 0.9984, 0.4085, 0.6564], ["O", 0.8214, 0.3224, 0.9153], ["Mg", 0.3612, 0.66, 0.7059], ["Mg", 0.6717, 0.1531, 0.6547], ["O", 0.9261, 0.2837, 0.855], ["Mg", 0.3068, 0.547, 0.885], ["Mg", 0.0865, 0.261, 0.8727], ["O", 0.6629, 0.8372, 0.9644], ["O", 0.9813, 0.1414, 0.6915], ["O", 0.4728, 0.5962, 0.9096], ["Mg", 0.3393, 0.4732, 0.944], ["O", 0.1229, 0.7548, 0.7733], ["O", 0.2745, 0.7803, 0.7109], ["Mg", 0.6541, 0.6674, 0.6537], ["O", 0.8503, 0.7019, 0.7977], ["O", 0.9082, 0.6804, 0.7245], ["La", 0.3016, 0.2112, 0.8286], ["O", 0.622, 0.4695, 0.6818], ["Mg", 0.8328, 0.6166, 0.6823], ["La", 0.2768, 0.7935, 0.8179], ["O", 0.1735, 0.8531, 0.6325], ["O", 0.4494, 0.9309, 0.7811], ["O", 0.3337, 0.6537, 0.9646], ["O", 0.8023, 0.8037, 0.6819], ["O", 0.5192, 0.0638, 0.9079], ["O", 0.4997, 0.4939, 0.9648], ["Mg", 0.6315, 0.3217, 0.7744], ["O", 0.4942, 0.5043, 0.63], ["O", 0.2815, 0.3833, 0.8567], ["O", 0.1275, 0.3912, 0.906]]}, "definitions": "The barrier for holes is the channel's valence edge less the insulator's, and that for electrons is the insulator's conduction edge less the channel's. By our own rule, the glass's valence edge passes over one filled level for every 20 anions, which in oxides usually puts it 0.2 to 0.7 eV under the highest, and with nitrogen can put it further. Its conduction edge passes over up to as many empty levels that are spread over fewer than ten atoms.", "run_times": ["r²SCAN and HSE06 on the channel's crystal (8 atoms): 8 s on 16 vCPUs (Intel Xeon).", "melt, quench and vibrations of the glass with PET-MAD, 6 runs (114 atoms): 1,351 to 1,488 s each on 4 vCPUs (Intel Xeon).", "r²SCAN relaxation of the glass in the DFT code, 6 runs (114 atoms): 117 to 315 s each on 16 vCPUs (AMD EPYC, Intel Xeon).", "levels of the glass in the DFT code, once with HSE06 and twice with dielectric-dependent PBE0, 6 runs (114 atoms): 293 to 577 s each on 16 vCPUs (AMD EPYC, Intel Xeon).", "melt and quench of the insulator on the channel with PET-MAD, 10 runs (281 atoms): 624 to 1,552 s each on 16 vCPUs (AMD EPYC, Intel Xeon).", "r²SCAN relaxation of the stack in the DFT code, 10 runs (377 atoms): 259 to 656 s each on 16 vCPUs (Intel Xeon)."]}